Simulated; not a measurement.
{"formula": "ThBe13", "space_group": "Fm-3c", "property": "relaxed structure and formation energy", "method": {"name": "r²SCAN", "program": "our DFT code", "known_error": "On alloys and other crystals with few anions or none in our tests, it missed measured formation enthalpies by 0.05 eV per atom and volumes by 1.5% on average. Its competing phases and elements may have used one too. Put on one zero, their energies agreed within 0.13 meV per atom in nine of ten, but about one magnetic run in fifty ended in another state."}, "notes": ["A learned potential took the relaxation's first steps, and DFT finished it. No distortion of lower symmetry was looked for, except any that an order of spins or orbitals brings, so the crystal may be unstable against one.", "The values with spin–orbit coupling rest on a further run, with no atom moved. All the others leave it out. In our tests on ThN and ThTe, the coupling raised the formation energy by 0.01 eV per atom in our DFT code, but by 0.06 and 0.03 in VASP.", "The hull is built from a list of measured and predicted phases of these elements, in the same method. Most of those were relaxed by a learned potential and then loosely by DFT, which in a few left the potential's cell as it was.", "In our tests the cohesive energies of Th to Cm missed by up to 1 eV per atom.", "The states at the Fermi level are averaged over about 0.1 eV.", "A label such as Be1 counts that element's sites, in the structure's order.", "The formation energy is relative to fcc Th and hcp Be.", "Our list of phases has no other structure of this formula, so none was compared.", "Thorium has no stable isotope, so this crystal is radioactive."], "structure": {"cell": {"a": 10.353}, "sites": [["Th", "8a", 0.25, 0.25, 0.25], ["Be", "8b", 0, 0, 0], ["Be", "96i", 0, 0.1127, 0.175]], "relaxed_in": "r²SCAN", "before_relaxation": {"source": "a measured one from the Crystallography Open Database", "space_group": "Fm-3c", "cell": {"a": 10.395}, "sites": [["Th", "8a", 0.25, 0.25, 0.25], ["Be", "8b", 0, 0, 0], ["Be", "96i", 0, 0.112, 0.178]]}}, "values": {"formation_energy_eV_per_atom": -0.168, "energy_above_hull_meV_per_atom": 0, "cohesive_energy_eV_per_atom": 4.12, "band_gap_eV": 0.0, "states_at_fermi_level_per_eV_per_atom": 0.17, "unenhanced_sommerfeld_coefficient_mJ_per_K2_per_mol_of_atoms": 0.4, "density_g_per_cm3": 4.18, "volume_Å3_per_atom": 9.91, "magnetic_order": "none", "formation_energy_with_spin_orbit_eV_per_atom": -0.17, "band_gap_with_spin_orbit_eV": 0.0, "states_at_fermi_level_with_spin_orbit_per_eV_per_atom": 0.17, "dimensions_of_bonding": 3, "is_polar": false, "nearest_neighbours_Å": {"Be–Be": 2.15, "Th–Be": 3.05}, "neighbours": {"Th": "24 Be at 3.05 Å", "Be1": "12 Be at 2.15 Å [icosahedron]", "Be2": "10 Be at 2.15 to 2.33 Å and 2 Th at 3.05 Å"}, "lowest_mixture_of_other_formulas": [{"formula": "Th2Be17", "space_group": "R-3m", "share_of_atoms": 0.679, "formation_energy_eV_per_atom": -0.074, "structure_is_by_analogy": true}, {"formula": "Be", "share_of_atoms": 0.321}], "energy_above_that_mixture_meV_per_atom": -118}, "measured": ["Measured at an unlisted temperature: a = 10.395 Å (Baenziger and Rundle, Acta Crystallographica 2, 258, 1949; COD 2311000). The relaxed volume is 1.2% smaller. In the measured cell, the relaxed fractional coordinates put every atom within 0.04 Å of its measured place.", "The measured Debye temperature is 618 K, from the heat capacity (quoted by Hidaka et al., arXiv:1804.10311, 2018).", "The measured linear thermal expansion is 7.7 × 10⁻⁶/K, at 300 K, from lattice constants against temperature (assessed by Hidaka et al., arXiv:1804.10311, 2018).", "The measured Sommerfeld coefficient is 7.1 mJ/K² per mole of formula units, from the heat capacity (quoted by Hidaka et al., arXiv:1804.10311, 2018).", "Measured: Sommerfeld coefficient 0.507 mJ/(K² mol of atoms) (from the heat capacity).", "Measured: density 4.1 g/cm³.", "Measured: density 4.1 g/cm³ (given as specific gravity).", "Measured: volume 10.03 Å³/atom (diffraction)."], "notes_on_the_results": {"notes": ["The relaxed crystal is itself among the listed phases, one from the Materials Project, and the Materials Project or the COD lists a sample in its space group.", "No moments survive from a start with parallel spins."]}, "run_times": {"relaxation_and_ground_state": ["Our DFT code, r²SCAN single point, 4 runs (28 atoms): from 10 s (5×5×5 k-mesh, light settings) to 17 s (4×4×4 k-mesh, spin-polarised) on 4 vCPUs, summing to 54 s.", "Our DFT code, r²SCAN relaxation (28 atoms, 5×5×5 k-mesh, 5 steps): 7 s on 16 vCPUs (AMD EPYC).", "Our DFT code, r²SCAN single point with band energies (28 atoms, 6×6×6 k-mesh, bands at 47 k-points): 9 s on 16 vCPUs (AMD EPYC).", "Our DFT code, r²SCAN single point with density of states (28 atoms, 4×4×4 k-mesh, 8×8×8 k-mesh for the density of states): 5 s on 16 vCPUs (AMD EPYC).", "Our DFT code, r²SCAN+SOC single point with density of states (28 atoms, 4×4×4 k-mesh, 8×8×8 k-mesh for the density of states): 12 s on 16 vCPUs (AMD EPYC).", "Together these used 12 vCPU-minutes."]}}